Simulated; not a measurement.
{"formula": "ZrTiB4", "space_group": "Immm", "property": "Bader charges", "method": {"name": "r²SCAN, with Bader's analysis of the density", "program": "our DFT code", "known_error": "In our tests on over 100 crystals, our DFT code's and VASP's mean charges of an element differed by 0.01 e in the median, and by about 0.3 e at most, in perchlorates, where our DFT code's match a calculation with all the electrons."}, "notes": ["A Bader charge is not an oxidation state: in a salt it's usually smaller, and in an alloy it also counts how the atoms share the space.", "Our own script averages the atoms' charges, and gives any maximum of the density on a bond between two like atoms of a non-metal or metalloid to those atoms.", "Electrons between the atoms, as in an electride, count as an atom's unless the density has a maximum there."], "caution": "The crystal's structure or ground state is in some doubt; see the notes after the results.", "values": {"mean_charges_e": {"Zr": 1.66, "Ti": 1.51, "B": -0.79}, "mean_basin_volumes_Å3": {"Zr": 11.2, "Ti": 9.0, "B": 9.1}}, "structure": {"cell": {"a": 3.102, "b": 5.367, "c": 6.826}, "sites": [["Zr", "2a", 0, 0, 0], ["Ti", "2c", 0.5, 0.5, 0], ["B", "8l", 0, 0.3336, 0.2476]], "relaxed_in": "r²SCAN", "starting_structure": "a calculated one from the Alexandria database"}, "ground_state": {"method": "r²SCAN", "program": "our DFT code", "energy_above_hull_meV_per_atom": 49, "magnetic_order": "none"}, "notes_on_the_results": {"notes": ["The remaining notes are on the crystal's structure and ground state.", "Another structure of this formula, one from the Materials Project in space group P6/mmm, lies 31 meV per atom below the crystal."]}, "run_times": {"this_property": ["Our DFT code, r²SCAN single point with Bader charges (6 atoms, 1,728 k-points): 20 s on 4 vCPUs (Intel Xeon)."]}}